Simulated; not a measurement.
{"formula": "Ni2PtSi", "space_group": "I4/mcm", "property": "Bader charges", "method": {"name": "r²SCAN, with Bader's analysis of the density", "program": "our DFT code", "known_error": "In our tests on over 100 crystals, our DFT code's and VASP's mean charges of an element differed by 0.01 e in the median, and by about 0.3 e at most, in perchlorates, where our DFT code's match a calculation with all the electrons."}, "notes": ["A Bader charge is not an oxidation state: in a salt it's usually smaller, and in an alloy it also counts how the atoms share the space.", "Our own script averages the atoms' charges, and gives any maximum of the density on a bond between two like atoms of a non-metal or metalloid to those atoms.", "Electrons between the atoms, as in an electride, count as an atom's unless the density has a maximum there.", "The values leave out spin–orbit coupling."], "values": {"mean_charges_e": {"Ni": 0.0, "Pt": -0.96, "Si": 0.97}, "mean_basin_volumes_Å3": {"Ni": 10.5, "Pt": 17.5, "Si": 9.3}}, "structure": {"cell": {"a": 5.056, "c": 7.481}, "sites": [["Ni", "8h", 0.1883, 0.6883, 0], ["Pt", "4a", 0, 0, 0.25], ["Si", "4b", 0, 0.5, 0.25]], "relaxed_in": "r²SCAN", "starting_structure": "a calculated one, made by putting other elements into a structure from the Materials Project or the Crystallography Open Database and relaxing it with the learned potential PET-OMat"}, "ground_state": {"method": "r²SCAN", "program": "our DFT code", "energy_above_hull_meV_per_atom": 19, "magnetic_order": "none"}, "run_times": {"this_property": ["Our DFT code, r²SCAN single point with Bader charges (8 atoms, 10×10×10 k-mesh): 32 s on 4 vCPUs (AMD EPYC)."]}}